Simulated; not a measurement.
{"formula": "LiTcO4·3H2O", "space_group": "P6_3mc", "property": "large polarons", "method": {"name": "r²SCAN+rVV10, by Fröhlich's model and Feynman's solution of it, from the band masses, the Born charges and the vibrations at Γ, with the response to a field in r²SCAN", "program": "dft", "known_error": "In our tests on six simple semiconductors and halides, the electrons' coupling lay within 20% of the value that follows from measurements in five (listed by Devreese, arXiv:cond-mat/0004497) and was half of it in CuCl (whose measured phonon we took from memory), and holes, edges of d or f bands and compounds of Pb, Bi or Po weren't tested."}, "notes": ["Masses are in electron masses, at the polar phonons' energy from each band edge, and α is the Fröhlich coupling. The model leaves out short-range forces, which can trap a carrier whatever its α.", "Here k is in the reciprocal vectors of the cell that is given.", "The remaining notes are on the crystal's structure and ground state.", "The gap in r²SCAN+rVV10 is typically 20 to 30% too narrow, by our tests."], "structure": {"cell": {"a": 7.782, "c": 5.3}, "sites": [["Li", "2a", 0, 0, 0], ["Tc", "2b", "1/3", "2/3", 0.2021], ["O", "2b", "1/3", "2/3", 0.8808], ["O", "6c", 0.1216, 0.8784, 0.7498], ["O", "6c", 0.454, 0.546, 0.3062], ["H", "12d", 0.0667, 0.3314, 0.7543]], "relaxed_in": "r²SCAN+rVV10", "starting_structure": "a calculated one from the Materials Project"}, "values": {"electron_frohlich_coupling": null, "electron_polaron_binding_meV": null, "electron_polaron_mass_m_e": null, "hole_frohlich_coupling": null, "hole_polaron_binding_meV": null, "hole_polaron_mass_m_e": null, "mean_longitudinal_polar_phonon_meV": 67}, "ground_state": {"method": "r²SCAN+rVV10", "program": "dft", "energy_above_hull_meV_per_atom": 0, "magnetic_order": "none"}, "notes_on_the_results": {"notes": ["ε∞ is 2.76 and ε₀ is 5.46, and 1/ε∞ − 1/ε₀, as a mean over directions, is 0.179. The longitudinal polar modes that screen most lie between 19 and 120 meV. One mean stands for them only roughly.", "Electrons, at a point near k = (0, 0, 0.38): the conductivity mass is 16, and α uses ⟨√m⟩² = 17, over 2 bands. Summed over the polar modes, α is 11.18, and with a mean phonon of 67 meV the length √(ħ/2mω) is 1.8 Å. The polaron is bound by 1080 meV, and its mass is 4000. The bands' mixing, which is left out, would make the polaron heavier. The polaron's binding and mass are unsure, since so strongly coupled a carrier may well trap itself and hop, which a large polaron's model doesn't describe. None of these numbers for the electrons counts as a value, since in r²SCAN+rVV10 another valley at a point near k = (0.33, 0.33, 0.41), or a flat stretch of the band, lies within 0.05 eV of their edge, and the model leaves that out.", "Holes, at K: the conductivity mass is 5.5, and α uses ⟨√m⟩² = 7.8. Summed over the polar modes, α is 7.71, and with a mean phonon of 66 meV the length √(ħ/2mω) is 2.7 Å. The polaron is bound by 605 meV, and its mass is 630. With the band's anisotropy, the coupling is taken to add to the polaron's mass as α = 10.04 would in a round band. By direction and band, the masses run from about 2.8 to 17 or more, so one mass stands for them only roughly. The polaron's binding and mass are unsure, since so strongly coupled a carrier may well trap itself and hop, which a large polaron's model doesn't describe. None of these numbers for the holes counts as a value, since in r²SCAN+rVV10 another valley at Γ, or a flat stretch of the band, lies within 0.05 eV of their edge, and the model leaves that out."]}, "run_times": {"this_property": ["r²SCAN+rVV10 finite-difference Γ-point phonons with their ground state (30 atoms, 45 k-points): 86 s on 16 vCPUs (AMD EPYC).", "r²SCAN DFPT permittivity and Born charges with their ground state (30 atoms, 45 k-points, further k-points of its own for the field's response): 12 s on 16 vCPUs (AMD EPYC).", "r²SCAN+rVV10 single point with band energies, 4 runs (30 atoms, 45 k-points): from 7 s (bands at 18 k-points) to 12 s (bands at 57 k-points) on 16 vCPUs (AMD EPYC), summing to 38 s.", "r²SCAN+rVV10 single point with band energies, 4 runs (30 atoms, 45 k-points): from 11 s (bands at 1 k-point) to 12 s (bands at 3 k-points) on 4 vCPUs (AMD EPYC), summing to 47 s.", "Together these used 39 vCPU-minutes."]}}